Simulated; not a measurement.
{"formula": "YCo4Sn4Ge2", "space_group": "I-42m", "property": "magnetic ground state among collinear orders", "method": {"name": "r²SCAN", "program": "dft", "known_error": "On metals of V to Ni other than oxides and halides in our tests, it told rightly whether a magnet has a net moment or is an antiferromagnet in 82 of 96, made strong magnets' net moments 14% too large on average, and gave moments to 13 of 22 that have no magnetic order. Its competing phases and elements may have used any of our builds. Put on one zero, their energies agreed within 0.13 meV per atom in nine of ten, but about one magnetic run in fifty ended in another state."}, "notes": ["The moments are spins alone, and a site's is that within a sphere whose radius is about 0.4 of its atom's shortest bond.", "The values with spin–orbit coupling rest on a further run, with no atom moved and the spins started along c. All the others leave it out.", "The polarisation is averaged over about 0.1 eV.", "Moments that are too large can reverse the polarisation's sign, as they do in iron.", "r²SCAN puts the magnetic metals Cr, Fe and Co too low in energy beside many of their compounds, so one that has been made can seem unstable, most of all where that element is among its competing phases. r²SCAN puts grey tin, the reference for Sn, about 0.1 eV per atom too far below white tin, the metal (against the real difference in Mehl et al., arXiv:2010.07168). So a metal's formation energy can be about 0.1 eV too high for each Sn atom, as our fit to measured intermetallics also finds, with a wide scatter. That changes its energy above the hull only where elemental Sn is a competing phase.", "In our tests r²SCAN made most magnetic metals' net moments too large, a few by over half. A weak moment can be several times too large, and even a large one may not be real."], "caution": "Some of these results are doubtful; see the notes after them.", "structure": {"cell": {"a": 6.352, "c": 9.475}, "sites": [["Y", "2a", 0, 0, 0], ["Co", "8i", 0.1805, 0.1805, 0.4307], ["Sn", "8i", 0.1771, 0.1771, 0.7055], ["Ge", "4c", 0, 0.5, 0]], "relaxed_in": "r²SCAN", "starting_structure": "a calculated one from the Open Quantum Materials Database"}, "values": {"magnetic_order": "ferromagnetic", "kind_of_order_is_decided_in_this_method": true, "net_moment_μB_per_formula_unit": 1.37, "magnetisation_T": 0.083, "site_moments_μB": {"Co": 0.39}, "spin_polarisation_at_fermi_level_percent": 17, "with_spin_orbit": {"sizes_of_spin_moments_μB": {"Co": 0.38}, "net_spin_moment_μB_per_formula_unit": 1.32}, "without_it_on_the_same_k_points": {"sizes_of_spin_moments_μB": {"Co": 0.38}, "net_spin_moment_μB_per_formula_unit": 1.33}, "list_of_orders": [{"order": "parallel spins", "energy_meV_per_magnetic_atom": 0}, {"order": "spins opposed in none of the Co–Co pairs at 4.27 Å and all at 4.75 Å (0.3 μB on Co)", "energy_meV_per_magnetic_atom": 11.0}, {"order": "spins opposed in all of the Co–Co pairs at 4.27 Å and half at 4.75 Å (0.2 μB on Co)", "energy_meV_per_magnetic_atom": 11.7}, {"order": "no moments", "energy_meV_per_magnetic_atom": 13.1}]}, "ground_state": {"method": "r²SCAN", "program": "dft", "energy_above_hull_meV_per_atom": 90}, "notes_on_the_results": {"notes": ["By their coarse meshes of k-points, the list's energies can be several meV off.", "DFT often gives a metal weak moments that the real one lacks, so this one's may not be real.", "This is the lowest state found from nine collinear starts. The list's distances and energies, per Co, are from rougher runs with fewer k-points, on the structure relaxed from parallel spins. With the full k-points, and relaxed only where that promised a gain, the best other state lies 8.7 meV per Co higher."]}}